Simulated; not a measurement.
{"formula": "Ti10CuSb5", "space_group": "I422", "property": "Mössbauer parameters", "of": {"nucleus": "121Sb"}, "method": {"name": "r²SCAN", "program": "dft", "known_error": "In our tests its isomer shifts missed 16 measured ones by 0.5 mm/s on average, and its quadrupole couplings missed 83 measured ones of various elements, three of them Sb's, by 10% in the median."}, "notes": ["The parameters are for atoms at rest. Velocities are for the γ ray of 37.13 keV. The coupling is eQVzz, for the ground level's tabulated quadrupole moment Q of −543 mb (Stone, IAEA, INDC(NDS)-0833, 2021). A site's number counts its element's sites in the structure's order.", "The isomer shift is against InSb, from the density at the nucleus by a straight line that is fitted to the measured shifts of 16 sites. In our tests that line put InSb itself at +0.47 mm/s, and not at zero. How well it ranks similar crystals hasn't been tested.", "Spin–orbit coupling is left out, which can move the gradients at and beside Sb. In our tests it moved some heavy elements' by next to nothing, and Bi's in Bi₂Se₃ by over half."], "structure": {"cell": {"a": 10.471, "c": 5.216}, "sites": [["Ti", "4c", 0, 0.5, 0], ["Ti", "16k", 0.0758, 0.2212, 0.2427], ["Cu", "2a", 0, 0, 0], ["Sb", "2b", 0, 0, 0.5], ["Sb", "8j", 0.1636, 0.6636, 0.25]], "relaxed_in": "r²SCAN", "starting_structure": "a guess, made by putting other elements into another crystal's structure, and relaxing or resizing it with learned potentials"}, "values": {"sites": {"Sb1": {"isomer_shift_mm_per_s": 2.5, "quadrupole_coupling_mm_per_s": -2.84, "Vzz_1e21_V_per_m2": 6.48, "asymmetry": 0, "Vzz_axis": "along c (towards a neighbouring Cu)"}, "Sb2": {"isomer_shift_mm_per_s": 2.32, "quadrupole_coupling_mm_per_s": -5.43, "Vzz_1e21_V_per_m2": 12.4, "asymmetry": 0.67, "Vzz_axis": "at 62° to its shortest bond (to Ti)"}}, "mean_isomer_shift_mm_per_s": 2.36}, "ground_state": {"method": "r²SCAN", "program": "dft", "energy_above_hull_meV_per_atom": 0, "magnetic_order": "none"}, "notes_on_the_results": {"notes": ["By Löwdin's projections, Sb1's valence shell holds 1.51 s and 3.93 p electrons, of which the p orbital along the axis of Vzz holds 1.30 electrons, and the two across it 1.32 each on average; Sb2's valence shell holds 1.51 s and 3.89 p electrons, of which the p orbital along the axis of Vzz holds 1.26 electrons, and the two across it 1.31 each on average. These counts move charge from anions to cations, so they compare only between sites with like neighbours, and to about 0.03 electron. In our tests an imbalance of under 0.2 electron followed the gradient poorly. In a few test crystals an s electron was worth about −19 mm/s of shift, and a p electron +1."]}, "run_times": {"this_property": ["r²SCAN single point with electric field gradients (16 atoms, 648 k-points): 28 s on 16 vCPUs (AMD EPYC).", "r²SCAN single point with electric field gradients (16 atoms, 320 k-points): 60 s on 4 vCPUs (AMD EPYC).", "r²SCAN single point (16 atoms, 320 k-points): 77 s on 4 vCPUs (AMD EPYC).", "Together these used 17 vCPU-minutes."]}}